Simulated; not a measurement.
{"formula": "RbMg4Tl5", "space_group": "P4/mmm", "property": "Bader charges", "method": {"name": "r²SCAN, with Bader's analysis of the density", "program": "our DFT code", "known_error": "In our tests on over 100 crystals, our DFT code's and VASP's mean charges of an element differed by 0.01 e in the median, and by about 0.3 e at most, in perchlorates, where our DFT code's match a calculation with all the electrons."}, "notes": ["Sites are numbered by element in the order of the structure's list, and are given only where an element's atoms differ by 0.05 e or more.", "A Bader charge is not an oxidation state: in a salt it's usually smaller, and in an alloy it also counts how the atoms share the space.", "Our own script averages the atoms' charges, and gives any maximum of the density on a bond between two like atoms of a non-metal or metalloid to those atoms.", "Electrons between the atoms, as in an electride, count as an atom's unless the density has a maximum there.", "The values leave out spin–orbit coupling."], "values": {"mean_charges_e": {"Rb": 0.68, "Mg": 1.38, "Tl": -1.24}, "charges_of_unlike_sites_e": {"Tl1": -1.38, "Tl2": -1.0, "Tl3": -1.4}, "mean_basin_volumes_Å3": {"Rb": 28.2, "Mg": 9.2, "Tl": 40.4}}, "structure": {"cell": {"a": 3.729, "c": 19.201}, "sites": [["Rb", "1a", 0, 0, 0], ["Mg", "2g", 0, 0, 0.2291], ["Mg", "2g", 0, 0, 0.4096], ["Tl", "1d", 0.5, 0.5, 0.5], ["Tl", "2h", 0.5, 0.5, 0.1394], ["Tl", "2h", 0.5, 0.5, 0.319]], "relaxed_in": "r²SCAN", "starting_structure": "a calculated one from the Alexandria database"}, "ground_state": {"method": "r²SCAN", "program": "our DFT code", "energy_above_hull_meV_per_atom": 23, "magnetic_order": "none"}, "run_times": {"this_property": ["Our DFT code, r²SCAN single point with Bader charges (10 atoms, 507 k-points): 17 s on 4 vCPUs (AMD EPYC)."]}}